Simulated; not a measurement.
{"formula": "KYbW2O8", "space_group": "C2/c", "property": "a calculation that gave no result", "of": "the optical frequencies, with the atoms that move in each", "method": {"name": "lattice dynamics at Γ, starting from the crystal as relaxed in r²SCAN", "program": "our DFT code", "in_general": "The harmonic frequencies at the zone centre of the primitive cell are calculated in the ground state's own method and magnetic order, for a metal or an insulator. They leave out the longitudinal shift, anharmonicity and the rest of the zone, so they can't show that a crystal is stable. Against 15 or more crystals' measurements, r²SCAN's and HSE06's highest frequency was typically 2 or 3% off, more if soft. Our DFT code gives the force constants, or VASP the forces on displaced atoms, from which our own scripts take them. The scripts impose the crystal's symmetry and the acoustic sum rule, and find the modes."}, "notes": ["Its times may leave out other runs that it had begun."], "structure": {"cell": {"a": 10.636, "b": 10.266, "c": 7.495, "beta": 130.81}, "sites": [["K", "4e", 0, 0.201, 0.25], ["Yb", "4e", 0, 0.7729, 0.25], ["W", "8f", 0.1978, 0.5002, 0.7349], ["O", "8f", 0.0221, 0.3907, 0.9671], ["O", "8f", 0.1255, 0.0837, 0.689], ["O", "8f", 0.1917, 0.4243, 0.4439], ["O", "8f", 0.2209, 0.1578, 0.1229]], "relaxed_in": "r²SCAN", "starting_structure": "a calculated one from the Materials Project"}, "notes_on_the_results": {"notes": ["The electrons, or their response, did not reach self-consistency."]}, "run_times": {"this_calculation": ["Our DFT code, r²SCAN finite-difference Γ-point phonons with their ground state, with its SCF unconverged, 2 runs (48 atoms, 48 k-points, spin-polarised): 14 to 17 min each on 16 vCPUs."]}}